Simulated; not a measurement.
{"formula": "YHf4Ir5", "space_group": "P4/mmm", "property": "orbital make-up of the electronic states", "method": {"name": "r²SCAN, with Löwdin's projections of the states", "program": "our DFT code", "known_error": "In our tests on 61 crystals, our DFT code and VASP agreed within 0.05 eV on a centre and 1 point on a share nine times in ten, but another choice of orbitals often changes a share by 10 to 60% of itself, and typically moves a centre by 0.1 eV, or by 0.3 for an early metal's d and 0.7 for a metal's p."}, "notes": ["Our DFT code projects the states on free atoms' orbitals, made orthogonal by Löwdin's method, and our own script averages over energy, so counts and shares are approximate.", "A shell's centre is the mean energy of the middle 80% of its filled states, over all its element's atoms, and its marks are the means around their 10% and 90% points. Its count includes its share of the bonds, so a formally empty shell has one too.", "Energies are from the Fermi level, and states are counted down to −12 eV, or −17 for Y 4d and Hf 5d. A shell may have gaps between its marks, so its centre is a mean and needn't be a level. Weight in a distant band can pull a mark far out, and the centre too.", "Densities of states are of both spins, and are converged to about 5%, except beside narrow peaks and in dips. Those at the Fermi level are averaged over about 0.1 eV, so beside a steep edge they take in its tail.", "The rest of the states lies in shells that aren't named, such as most elements' outer s, or in no orbital, as between the atoms. Most metals' empty p shells aren't projected on, so their neighbours' counts and shares take in part of that weight.", "The d shell of Y is wide enough to take in part of the neighbours' states, so its weight in the filled states and at the Fermi level can be too high.", "These states are calculated without spin–orbit coupling, which would split Hf 5d and Ir 5d."], "values": {"filled_shells": {"Y 4d": {"electrons_per_atom": 2.1, "centre_eV": -2.58, "lower_mark_eV": -5.0, "upper_mark_eV": -0.5}, "Hf 5d": {"electrons_per_atom": 2.9, "centre_eV": -3.83, "lower_mark_eV": -5.8, "upper_mark_eV": -1.2}, "Ir 5d": {"electrons_per_atom": 8.0, "centre_eV": -3.47, "lower_mark_eV": -5.2, "upper_mark_eV": -1.6}}, "states_at_the_fermi_level_per_eV_per_atom": 0.61, "mean_states_per_eV_per_atom_in_ranges_from_the_fermi_level": {"−1.5 to 0 eV": 0.4, "−0.3 to 0 eV": 0.63, "0 to 0.3 eV": 0.62, "0 to 1.5 eV": 0.89}, "shares_at_the_fermi_level_percent": {"Ir 5d": 49, "Hf 5d": 27, "Y 4d": 7, "the rest": 17}, "states_at_the_fermi_level_per_eV_per_atom_of_its_element": {"Y 4d": 0.4, "Hf 5d": 0.42, "Ir 5d": 0.6}}, "structure": {"cell": {"a": 3.269, "c": 16.931}, "sites": [["Y", "1a", 0, 0, 0], ["Hf", "2g", 0, 0, 0.2102], ["Hf", "2g", 0, 0, 0.4046], ["Ir", "1d", 0.5, 0.5, 0.5], ["Ir", "2h", 0.5, 0.5, 0.1243], ["Ir", "2h", 0.5, 0.5, 0.3123]], "relaxed_in": "r²SCAN", "starting_structure": "a calculated one from the Alexandria database"}, "ground_state": {"method": "r²SCAN", "program": "our DFT code", "energy_above_hull_meV_per_atom": 51, "magnetic_order": "none"}, "notes_on_the_results": {"notes": ["Within 1.5 eV of the Fermi level the density of states, per eV and atom and averaged over about 0.1 eV, is highest (1.10) at +1.25 eV. Within 1.5 eV of the Fermi level it is lowest (0.18) at −0.90 eV."]}, "run_times": {"this_property": ["Our DFT code, r²SCAN single point with density of states (10 atoms, 363 k-points, 1,600-point k-mesh for the density of states): 22 s on 16 vCPUs (AMD EPYC)."]}}